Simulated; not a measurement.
{"formula": "V4SiSb2", "space_group": "I4/mcm", "property": "surface energy and work function", "of": {"face": "(1 0 0)", "termination": "V, with Sb at 0.58 Å beneath it as cut"}, "method": {"name": "r²SCAN on a slab", "program": "dft", "known_error": "In our r²SCAN tests on four faces of Fe and Ni, work functions were 0.25 to 1.0 eV too low, and Fe's mean surface energy matched measurement; other magnets' are untested."}, "notes": ["Those differ slightly, which adds to the error of any difference between the runs, and can by itself fail a check.", "The slab was started in the crystal's magnetic order, and no other was tried at the face.", "The surface stress is rough: in our test on one face of a metal, it went from 0.8 to 1.9 N/m with the mesh and the thickness.", "The moments are sizes, for each element's outermost atoms, however deep those lie. Each is within a sphere whose radius is about 0.4 of its atom's shortest bond, so a change in that bond at the face changes the value by that alone.", "The cut breaks 33.8 V–Sb (2.71 to 2.86 Å) and 8.5 V–V (3.03 Å) bonds per nm², for the two new faces together.", "The slab is bare and stoichiometric. A learned potential (PET-OMat) chose its cut and starting positions, from which r²SCAN relaxed it. A reconstruction may have been missed, and no other thickness was tried.", "The values leave out spin–orbit coupling.", "The remaining notes are on the crystal's structure and ground state.", "r²SCAN can give a metal moments that are too large, or that the real one lacks, and can choose the wrong order."], "values": {"surface_energy_J_per_m2": 1.8, "work_function_eV": 4.43, "tensile_surface_stress_averaged_over_directions_N_per_m": 1.2, "outer_atoms_move_out_from_slab_middle_A": {"V": -0.15}, "moment_within_spheres_of_topmost_atoms_μB": {"V": 1.46}, "their_moment_within_spheres_in_the_crystal_μB": {"V": 1.49}}, "structure": {"cell": {"a": 10.024, "c": 4.718}, "sites": [["V", "16k", 0.0801, 0.2062, 0], ["Si", "4a", 0, 0, 0.25], ["Sb", "8h", 0.1483, 0.6483, 0]], "relaxed_in": "r²SCAN", "starting_structure": "a calculated one from the Materials Project", "slab": {"atoms": 42, "thickness_A": 15.0, "surface_cell": {"a": 4.72, "b": 10.02, "gamma": 90.0}}}, "ground_state": {"method": "r²SCAN", "program": "dft", "energy_above_hull_meV_per_atom": 8, "magnetic_order": "antiferromagnetic"}, "notes_on_the_results": {"notes": ["Another cut of this face gives 1.85 J/m²."]}, "run_times": {"this_property": ["The learned potential PET-OMat, first guess at the structure, which DFT may not use (14 atoms): 8 s on 4 vCPUs (Intel Xeon).", "The learned potential PET-OMat, screening and relaxations of candidate slabs, 3 runs (at most 96 atoms): from 48 s (1 face) to 3.0 min (11 faces) on 16 vCPUs, summing to 5.6 min.", "r²SCAN relaxation in a fixed cell, 3 runs (spin-polarised, cell with vacuum): from 1.8 min (42 atoms, 25 k-points, 5 steps) to 5.2 min (42 atoms, 32 k-points, 6 steps) on 16 vCPUs (AMD EPYC), summing to 10 min.", "r²SCAN single point, 7 runs (spin-polarised): from 2.2 min (14 atoms, 936 k-points) to 5.2 min (42 atoms, 72 k-points, cell with vacuum) on 16 vCPUs (AMD EPYC), summing to 23 min.", "r²SCAN relaxation in a fixed cell (42 atoms, 32 k-points, spin-polarised, cell with vacuum, 6 steps): 22 min on 16 vCPUs (AMD EPYC).", "Together these used 16 vCPU-hours.", "These runs were for 4 cuts of its faces together."]}}